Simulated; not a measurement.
{"formula": "SmCr2B6", "space_group": "Immm", "property": "phonon-limited electrical resistivity", "method": {"name": "An attempt at harmonic phonons and their coupling to the electrons by linear response in r²SCAN, without spin–orbit coupling, and then at the Boltzmann equation, whose result our own script scales to the converged plasma energy", "program": "our DFT code", "known_error": "In our tests it gave 0.35 to 1.6 times the measured resistivities of 37 compounds, and typically 0.85 times, but no crystal in those tests has 4f moments."}, "notes": ["The 4f moments of Sm, which would scatter the carriers too, are left out.", "The remaining notes are on the crystal's structure and ground state.", "Sm is calculated as trivalent, with its 4f electrons held in the core, so their moment and levels are left out. Its PAW file is pslibrary's, regenerated with an added f projector that was set by agreement with VASP.", "r²SCAN puts the magnetic metals Cr, Fe and Co too low in energy beside many of their compounds, so one that has been made can seem unstable, most of all where that element is among its competing phases.", "r²SCAN can give a metal moments that are too large, or that the real one lacks, and can choose the wrong order."], "caution": "Some of these results are doubtful; see the notes after them.", "values": {"resistivity_300K_microohm_cm": null}, "structure": {"cell": {"a": 3.101, "b": 6.564, "c": 8.288}, "sites": [["Sm", "2a", 0, 0, 0], ["Cr", "4j", 0.5, 0, 0.3454], ["B", "4h", 0, 0.14, 0.5], ["B", "8l", 0, 0.2357, 0.3029]], "relaxed_in": "r²SCAN", "starting_structure": "a calculated one from the Materials Project"}, "ground_state": {"method": "r²SCAN", "program": "our DFT code", "energy_above_hull_meV_per_atom": 13, "magnetic_order_without_4f_moments": "antiferromagnetic"}, "notes_on_the_results": {"notes": ["No value is given. The ground state has moments, which a run in PBEsol didn't keep, and this calculation is of the crystal without them.", "The run's numbers follow all the same. They may be far off.", "Our DFT code relaxed the crystal again in r²SCAN, where its volume is 1.3% smaller. Linear response gave its harmonic phonons and their coupling to the electrons, on a mesh that stands for a supercell 13 Å wide. The electrons' smearing of 0.4 eV, with which the phonons were calculated, can hide a weak charge-density wave. For the sums over the Fermi surface, the phonons and their coupling were interpolated onto a much denser mesh.", "By the Boltzmann equation, phonons give a perfect crystal 18.7 μΩ cm at 300 K, as the inverse of its mean conductivity. It is 15.7 along a, 26.6 along b and 17.0 along c.", "Carriers, in r²SCAN: a plasma energy of 4.26 eV, 0.46 states per eV per atom at the Fermi level, and a root mean square speed of 0.37 × 10⁶ m/s. The plasma energy is a root mean square over directions. It is 4.69 along a, 3.61 along b and 4.42 along c. The density of states is averaged over much less than 0.1 eV, and a mean over that range differs from it.", "Scattering: λ = 0.39, and λ_tr = 0.42 with each collision counted by how much it turns the current. Half of λ_tr comes from phonons under 40.5 meV. The lifetime, by Drude's formula, is 14.4 fs.", "In μΩ cm, the resistivity is 1207 λ_tr over the square of the plasma energy in eV, times 0.74 for how fully 300 K excites the phonons, and times 0.90 for the rest: the current favours the states that scatter least, and the bands change within kT of the Fermi level. With only the temperature and the phonons' excitation changed, as in Ziman's formula, it rises by 0.501% per K at 300 K, and falls to 1.00 μΩ cm at 77 K, where that formula errs high. Half of the resistivity at 77 K comes from phonons under 23.9 meV.", "The mean free path, weighted by the current, is 6.87 nm. A square wire 8 nm wide along a, the best of three directions at right angles, would have 25.9 μΩ cm, if its walls scatter every electron diffusely. Wires in other directions may differ: in our two tests on cubic metals, they gave up to 7% more in NiAl, and about twice as much in ReO₃.", "By Drude's formula, the resistivity is scaled from the plasma energy on the Fermi surface's mesh to the converged one. The mean free path isn't scaled, and its change with the mesh isn't given. With an eighth of the points on the mesh for the Fermi surface, the resistivity comes out within 1%, and the wire's differs by under 1%. The full mesh's density of states is within 3% of the converged one. The phonons' own mesh wasn't refined.", "Sm can be divalent in a compound, or of mixed valence as in the Kondo insulator SmB₆, and the real crystal may then be a poor metal or none."]}, "run_times": {"this_property": ["Our DFT code, r²SCAN single point, 2 runs (9 atoms): 10 s (135 k-points) and 20 s (1,152 k-points) on 4 vCPUs (Intel Xeon).", "Our DFT code, r²SCAN relaxation (9 atoms, 432 k-points, 6 steps): 5 s on 16 vCPUs (AMD EPYC).", "Our DFT code, r²SCAN DFPT electron–phonon coupling with its ground state, Boltzmann resistivity and Eliashberg equations (9 atoms, 648 k-points, 24-point q-mesh, 8,232-point fine k- and q-mesh): 17 min on 60 vCPUs (Intel Xeon).", "Together these used 17 vCPU-hours."]}}